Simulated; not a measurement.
{"what": "The passage of one Fe atom through monolayer h-BN with a four-atom hole (one N and its three neighbours) whose 6 rim atoms each carry one H.", "series": ["Metals through monolayer h-BN with a four-atom hole (one N and its three neighbours) whose 6 rim atoms each carry one H (the metal changes)", "Fe through openings in monolayer h-BN (the opening changes)"], "method": "Plane-wave PAW DFT in our DFT code, with a smooth cutoff about 510 eV, Gaussian smearing of 0.01 eV, a dipole correction and a search for lower electronic states at each minimum and top. Structures, and every value that names no other method, are from r²SCAN+rVV10 on Γ alone, at its own lattice constant. The values of HSE06+rVV10, rev-vdW-DF2, RPBE are single points at those structures, and not their own minima or saddles. HSE06's rVV10 has our DFT code's own fitted damping. RPBE has no dispersion. The periodic cell is neutral, with one guest, and the sheet free-standing, with no substrate, metal film or field. Energies are static, with no zero-point or thermal terms, and with collinear spin and no spin–orbit coupling.", "search": "The learned potential PET-MAD-S 1.6 proposed the structures: it dropped the atom on up to ten spots of each face (or of one, where they're alike) and put it at 16 random places in the sheet, all within 3.1 Å of the defect's middle, and relaxed 4 ways through, of which 2 had their minima relaxed in DFT. The minima and tops given here were then relaxed in r²SCAN+rVV10, with every atom free and the cell fixed, the tops by a climbing elastic band. The atom was also dropped into the widest channel in r²SCAN+rVV10 itself. The path is the lowest over all those hops, which may be joined through copies by symmetry. Hops that looked far lower than the highest weren't climbed. No path was tried on which the atom stays behind in place of one of the sheet's, so a lower route may exist.", "lab_check": "The barriers are unchecked, as we found no measured one for a metal's passage through a known opening. Against related measurements, mostly on supported sheets or bulk crystals, r²SCAN+rVV10 missed two of our marks. Taking a top under the free atom's energy plus 0.3 eV as passable, it gave 4 of 5 reported outcomes (3 of them inferred with DFT's help), but not the only one that was blocked, Au at bilayer silica. For K on graphene it gave a binding 46% (0.46 eV) stronger, and a height just over 7% lower, than those on graphite, against marks of 25% and 7%. It met our marks on 6 bond lengths in graphene's holes (1.2% off on average; 4 are EXAFS fits of N-doped carbon powders) and on adatoms' sites and magnetism (5 of 6 right, but not Co's site).", "known_errors": "The search can miss a lower path or minimum. A second one, with other random starts and twice the effort, moved 5 of 58 random cases' barriers by over 0.1 eV: one down by 0.4 eV (53%), and four up by 8 to 14%. Another learned potential led DFT to a barrier over 0.1 eV lower in 2 of 27 (by 4 to 5%), and to such a deeper minimum in 1 of 28 (by 7% of its binding). Cells about twice as large moved 10 barriers by 0.05 eV on average (1.5% of their mean, but 45% of the smallest), and their binding energies by up to 7%, though the cases that depend most on the k-mesh weren't among them. In 4 cases VASP, on the same structures, differed by up to 0.02 eV in the barrier (at most 8%) and up to 0.13 eV in the binding energy (29% of that one).", "definitions": "A minimum counts if the guest has pulled none of the sheet's atoms from its place and lies within 3.9 Å of the defect's axis, or else only where no other was found. A landing is the lowest such one that an atom dropped from that side relaxed into, which can lie within the sheet, or at which the proposed paths stopped at over 0.5 Å from the middle on that side, if the way from there has the same top. A barrier is the path's top over that landing, so it leaves out the energy to get away again afterwards. The binding energy is the free atom's and the empty sheet's, less that of the deepest minimum that counts, which needn't lie on the path. A height is over the sheet's middle plane, as that lies about the atom. The solid metal is bcc Fe.", "empty_sheet": {"cell": "B33N35H6", "unstrained_lattice_constant_A": 2.499, "faces_are_alike": true, "widest_straight_channel_radius_to_the_nuclei_A": 1.78, "buckling_A": 1.79, "cell_moment_muB": {"r²SCAN+rVV10": 0.0, "HSE06+rVV10": 0.0, "rev-vdW-DF2": 0.0, "RPBE": 0.0}, "highest_filled_and_lowest_empty_level_from_the_upper_vacuum_eV": {"r²SCAN+rVV10": [-5.99, -0.99], "HSE06+rVV10": [-6.55, -1.15]}, "about": "This is the lowest form that was found from starts near the plain cut. One whose atoms have hopped to other sites could be lower.", "largest_move_as_the_opening_relaxed_A": 1.51}, "free_atom_moment_muB": {"r²SCAN+rVV10": 4.0, "HSE06+rVV10": 4.0, "rev-vdW-DF2": 4.0, "RPBE": 4.0}, "energies": {"barrier_from_above_eV": {"r²SCAN+rVV10": 0.74, "HSE06+rVV10": 0.79, "rev-vdW-DF2": 0.67, "RPBE": 0.73}, "binding_energy_eV": {"r²SCAN+rVV10": 0.55, "HSE06+rVV10": 0.12, "rev-vdW-DF2": 0.43, "RPBE": -0.1}, "top_over_the_free_atom_eV": {"r²SCAN+rVV10": 0.19, "HSE06+rVV10": 0.67, "rev-vdW-DF2": 0.25, "RPBE": 0.82}, "deepest_minimum_over_the_solid_metal_eV": {"r²SCAN+rVV10": 4.33}, "top_over_the_solid_metal_eV": {"r²SCAN+rVV10": 5.08}, "deepest_minimum_over_an_adatom_on_the_perfect_sheet_eV": {"r²SCAN+rVV10": -0.16, "HSE06+rVV10": -0.13, "rev-vdW-DF2": -0.14, "RPBE": -0.05}, "top_over_an_adatom_on_the_perfect_sheet_eV": {"r²SCAN+rVV10": 0.59, "HSE06+rVV10": 0.66, "rev-vdW-DF2": 0.54, "RPBE": 0.68}}, "agreement": {"barrier_from_above": "The 4 functionals span 0.12 eV (16% of r²SCAN+rVV10's value), and agree on the sign.", "binding_energy": "The 4 functionals span 0.65 eV (118% of r²SCAN+rVV10's value), and differ in sign.", "top_over_the_free_atom": "The 4 functionals span 0.63 eV (332% of r²SCAN+rVV10's value), and agree on the sign."}, "rates": {"about": "log₁₀ of the passages a second of an atom at the upper landing, by Arrhenius's law with an assumed, and not calculated, attempt frequency of 10¹³ per second. It leaves out getting away on the far side, and the atom's leaving by easier ways.", "at_100_C": {"r²SCAN+rVV10": 3.0, "HSE06+rVV10": 2.3, "rev-vdW-DF2": 4.0, "RPBE": 3.1, "spread_in_decades": 1.6}, "at_400_C": {"r²SCAN+rVV10": 7.5, "HSE06+rVV10": 7.1, "rev-vdW-DF2": 8.0, "RPBE": 7.5, "spread_in_decades": 0.9}}, "landing_from_above": {"height_A": 1.94, "nearest_neighbours_A": {"B": [2.21]}, "guest_hirshfeld_moment_muB": 3.79, "guest_bader_charge_e": 0.12, "largest_move_of_a_sheet_atom_A": 0.19, "cell_moment_muB": {"r²SCAN+rVV10": 4.0, "HSE06+rVV10": 4.0, "rev-vdW-DF2": 4.0, "RPBE": 4.0}, "highest_filled_and_lowest_empty_level_from_the_upper_vacuum_eV": {"r²SCAN+rVV10": [-3.81, -2.43], "HSE06+rVV10": [-4.45, -2.23]}}, "top_of_the_path": {"height_A": 0.0, "nearest_neighbours_A": {"H": [2.09, 2.09], "N": [2.11, 2.12]}, "guest_hirshfeld_moment_muB": 3.45, "guest_bader_charge_e": 0.21, "largest_move_of_a_sheet_atom_A": 0.82, "cell_moment_muB": {"r²SCAN+rVV10": 4.0, "HSE06+rVV10": 4.0, "rev-vdW-DF2": 4.0, "RPBE": 4.0}, "highest_filled_and_lowest_empty_level_from_the_upper_vacuum_eV": {"r²SCAN+rVV10": [-3.2, -1.55], "HSE06+rVV10": [-3.5, -1.39]}, "energy_of_bending_the_sheet_alone_eV": 0.79}, "path": {"about": "From above to below, in r²SCAN+rVV10. Energies count from the landing from above, and the images' include the smearing's entropy.", "steps": [{"minimum_eV": 0.0, "height_A": 1.94, "nearest_neighbours_A": {"B": [2.21]}}, {"hop": "climbed", "top_eV": 0.74, "images_height_A": [1.94, 1.98, 1.55, 0.82, 0.0, -0.94, -1.64, -1.99, -1.94], "images_eV": [0.0, 0.08, 0.32, 0.63, 0.74, 0.59, 0.27, 0.05, 0.0], "images_cell_moment_muB": [4.0, 4.0, 4.0, 4.0, 4.0, 4.0, 4.0, 4.0, 4.0]}, {"minimum_eV": 0.0, "height_A": -1.94, "nearest_neighbours_A": {"B": [2.21]}}], "crosses_this_far_from_the_axis_A": 0.9, "higher_paths_tops_eV": [1.09]}, "structures": {"about": "Cartesian positions in Å, from r²SCAN+rVV10, of the guest and of 24 of the sheet's atoms about its way.", "cell": [[14.996, 0.0, 0.0], [-7.498, 12.987, 0.0], [0.0, 0.0, 14.0]], "empty": ["B -2.49 2.89 -0.25", "N -1.26 2.27 -0.64", "B 1.25 -3.62 0.19", "N 1.32 -2.20 0.01", "N 2.57 -0.04 -0.01", "B 0.00 2.96 -0.64", "N 1.26 2.33 -0.90", "N 0.00 4.36 -0.31", "B 2.54 -1.47 0.00", "B 3.76 0.72 -0.18", "B 2.51 2.92 -0.52", "N -3.78 -2.18 0.30", "B -3.75 0.71 0.24", "N -2.59 -0.04 0.63", "N -3.72 2.15 -0.01", "B -1.27 -3.64 0.52", "B -2.57 -1.48 0.64", "N -1.39 -2.25 0.89", "H -0.58 -1.79 1.28", "H -1.76 0.47 0.88", "H -1.28 1.29 -0.89", "H 1.27 1.40 -1.28", "H 1.71 0.46 0.17", "H 0.46 -1.71 -0.17"], "landing_from_above": ["Fe 0.18 2.26 1.36", "B -2.50 2.89 -0.24", "N -1.26 2.26 -0.64", "B 1.25 -3.62 0.22", "N 1.32 -2.20 0.08", "N 2.57 -0.04 0.05", "B -0.01 2.97 -0.72", "N 1.26 2.30 -0.86", "N 0.00 4.37 -0.39", "B 2.54 -1.47 0.04", "B 3.76 0.72 -0.14", "B 2.52 2.92 -0.48", "N -3.78 -2.18 0.28", "B -3.75 0.71 0.25", "N -2.60 -0.05 0.65", "N -3.72 2.15 0.01", "B -1.28 -3.64 0.54", "B -2.57 -1.48 0.65", "N -1.40 -2.25 0.93", "H -0.61 -1.79 1.35", "H -1.77 0.45 0.97", "H -1.29 1.27 -0.85", "H 1.29 1.34 -1.17", "H 1.73 0.43 0.35", "H 0.47 -1.69 -0.05"], "top_of_the_path": ["Fe -0.80 0.46 0.00", "B -2.50 2.90 -0.31", "N -1.29 2.32 -0.89", "B 1.26 -3.62 0.30", "N 1.34 -2.21 0.13", "N 2.58 -0.06 -0.13", "B 0.01 3.01 -0.83", "N 1.27 2.39 -1.13", "N 0.01 4.36 -0.37", "B 2.56 -1.48 0.00", "B 3.76 0.71 -0.30", "B 2.53 2.94 -0.67", "N -3.77 -2.19 0.37", "B -3.76 0.71 0.30", "N -2.65 -0.04 0.89", "N -3.70 2.13 0.00", "B -1.28 -3.66 0.66", "B -2.60 -1.52 0.83", "N -1.43 -2.30 1.13", "H -0.61 -1.81 1.46", "H -2.11 0.43 1.63", "H -1.43 1.61 -1.63", "H 1.26 1.43 -1.46", "H 1.67 0.39 0.01", "H 0.50 -1.64 -0.01"]}, "run_times": ["relaxation with r²SCAN+rVV10 in our DFT code (2 atoms): 4 s on 8 vCPUs (AMD EPYC).", "starting structures, relaxed by the learned potential PET-MAD-S 1.6 (74 atoms): 88 s on 4 vCPUs (AMD EPYC).", "r²SCAN+rVV10 relaxations in our DFT code, with searches for lower electronic states, 20 runs (74 to 75 atoms): 35 to 3,338 s each on 16 vCPUs (AMD EPYC, Intel Xeon).", "a search for resting places and paths, by the learned potential PET-MAD-S 1.6 (75 atoms): 1,034 s on 8 vCPUs (AMD EPYC).", "r²SCAN+rVV10 climbing elastic band in our DFT code, with a search for lower electronic states at its top, 3 runs (75 atoms): 2,113 to 4,717 s each on 16 vCPUs (AMD EPYC, Intel Xeon).", "single points in our DFT code, with searches for lower electronic states, by r²SCAN+rVV10, rev-vdW-DF2, RPBE, 4 runs (1 to 75 atoms): 43 to 396 s each on 16 vCPUs (AMD EPYC).", "HSE06+rVV10 single point in our DFT code, started from r²SCAN+rVV10's, with searches for lower electronic states, 2 runs (75 atoms): 34 to 40 s each on one H100.", "single points in our DFT code, with searches for lower electronic states, by r²SCAN+rVV10 (74 atoms): 68 s on 16 vCPUs (Intel Xeon).", "HSE06+rVV10 single point in our DFT code, started from r²SCAN+rVV10's, with searches for lower electronic states, 2 runs (1 to 74 atoms): 24 to 28 s each on one H200.", "r²SCAN+rVV10 relaxation of the solid metal in our DFT code (1 atoms): 9 s on 8 vCPUs (AMD EPYC)."]}